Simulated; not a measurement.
{"material": "Fm-3m ZrN(100) on P2₁3 CoSi(100)", "family": "joints between two conductors", "design": {"substrate": "CoSi", "film": "ZrN", "fit": 1}, "method": "One abrupt interface between two stoichiometric slabs in vacuum, at 0 K, with the film strained to the substrate. Each crystal was relaxed beforehand in r²SCAN+rVV10 in VASP. The learned potential PET-MAD ranked its faces and endings, and with D3 chose the arrangement, and but for a ferromagnet set the film's thinning and inner displacements and each slab's far face, which DFT holds as they are. r²SCAN+rVV10 in our DFT code (PAW, 480 eV, dipole correction) relaxed up to 6 Å on each side of the interface, and the same atoms of each slab alone, for up to three pairs of endings. The values are those of the pair with the highest work of separation less what its two cuts cost in the potential.", "check_against_measurements": {"summary": "The works were compared with published values for 30 pairs. The 6 pairs of solid elements, whose values rest on estimated surface energies, were 0.27 J/m² off (root mean square), but the 24 of a metal on a carbide, nitride or boride, mostly measured as liquid drops and then raised by 28% (the median by which the solid metals' calculated surface energies exceed their liquids' measured surface tensions), were 1.3 J/m² too high on average, and their differences hardly beat predicting none (1.15 against 1.26 J/m²). The work functions of 41 faces, nearly all of elements, were 0.31 eV off, and 0.11 eV too low on average. Works between other compounds, and the distance, are unchecked. About a fifth of the library was added after this comparison: most of its magnets, ordered alloys and semimetals, every crystal of over 24 atoms, and those with Pr, Nd or a noble gas.", "properties": {"work of separation": {"bar": "missed, with an error in a change of 1.18 J/m², against a bar of 0.45 and 1.44 for predicting no change", "least_change_taken_as_resolved": "1.45 J/m²"}, "contact potential": {"bar": "missed, with an error in a change of 0.41 eV, against a bar of 0.30 and 0.82 for predicting no change", "least_change_taken_as_resolved": "0.45 eV"}}}, "warnings": ["Nothing tests whether the two crystals would react, or whether this interface could be grown. Other faces, endings or oxygen contents can give very different values."], "substrate": {"formula": "CoSi", "space_group": "P2_13", "lattice_lengths_A": [4.376, 4.376, 4.376], "face": "(100)", "cells_in_the_ending": 1, "outer_planes_before_relaxing": "CoSi, CoSi at 0.9 Å, CoSi at 2.2 Å", "bare_work_function_eV": 4.6}, "film": {"formula": "ZrN", "space_group": "Fm-3m", "lattice_lengths_A": [4.58, 4.58, 4.58], "face": "(100)", "cells_in_the_ending": 1, "outer_planes_before_relaxing": "ZrN, ZrN at 2.3 Å", "bare_work_function_eV": 2.15}, "fit": "2 cells of ZrN(100) on 1 of CoSi(100), with [010] along [010], in 19.1 Å² and 48 atoms; the film is strained by −4.5% and −4.5% in the plane and +1.4% along its normal", "values": {"work_of_separation_J_per_m2": 3.13, "shortest_distance_across_A": 2.14, "contact_potential_eV": -2.45}, "standard_errors": {}, "definitions": {"work_of_separation_J_per_m2": "The energy to part the interface into two relaxed slabs, with the film still strained.", "shortest_distance_across_A": "The shortest distance between an atom of the substrate and one of the film.", "contact_potential_eV": "The film's work function less the substrate's, on the bare faces that join."}, "search": ["the learned potential PET-MAD, with D3's dispersion, relaxed 32 placings, and has a work of separation of 2.94 J/m² for this one", "CoSi ends, before relaxing and in one cell of its face, in CoSi, CoSi at 0.9 Å, CoSi at 2.2 Å", "ZrN ends, before relaxing and in one cell of its face, in ZrN, ZrN at 2.3 Å"], "other_endings": [], "bonding": "shortest distance across 2.14 Å (N–Co, the film's atom first); contacts within 1.17 times their covalent radii and 0.7 Å of both atoms' shortest: N–Co 5.2 per nm² at 2.14 Å, Zr–Si 15.7 per nm² at 2.68–3.21 Å, Zr–Co 10.4 per nm² at 2.69–3.23 Å", "structure": {"cell_A": [[4.376, 0.0, 0.0], [0.0, 4.376, 0.0], [0.0, 0.0, 40.32]], "symbols": "Co Si Si Co Co Si Si Co Co Si Si Co Co Si Si Co Co Si Si Co Co Si Si Co Zr N Zr N Zr N Zr N Zr N Zr N Zr N Zr N Zr N Zr N Zr N Zr N", "substrate_atoms": 24, "positions_from_the_learned_potential_A": [[0.47, 1.76, 7.35], [2.67, 2.56, 7.28], [0.42, 3.94, 7.93], [2.64, 0.42, 8.16], [1.74, 2.65, 9.44], [3.97, 1.77, 9.43], [1.77, 0.41, 10.24], [3.92, 3.9, 10.32], [0.46, 1.72, 11.57], [2.6, 2.59, 11.61], [0.41, 3.97, 12.43], [2.64, 0.46, 12.47], [1.73, 2.64, 13.75], [3.97, 1.78, 13.79], [1.78, 0.41, 14.6], [3.92, 3.91, 14.65], [0.45, 1.72, 15.93], [2.61, 2.59, 15.95], [0.4, 3.95, 16.79], [2.67, 0.45, 16.79], [1.73, 2.67, 18.06], [3.95, 1.79, 18.22], [1.7, 0.5, 18.8], [3.9, 3.93, 19.15], [3.77, 3.72, 32.79], [1.58, 3.72, 33.04], [3.76, 1.53, 30.56], [3.77, 3.72, 30.6], [3.77, 3.72, 28.26], [1.58, 3.72, 28.26], [3.77, 1.53, 25.94], [3.77, 3.72, 25.94], [3.77, 3.72, 23.64], [3.77, 1.53, 23.51], [3.76, 1.54, 21.05], [3.77, 3.71, 21.28], [1.58, 1.53, 32.79], [3.77, 1.53, 33.04], [1.58, 3.72, 30.56], [1.58, 1.53, 30.6], [1.58, 1.53, 28.26], [3.77, 1.53, 28.26], [1.58, 3.72, 25.94], [1.58, 1.53, 25.94], [1.58, 1.53, 23.63], [1.58, 3.72, 23.53], [1.58, 3.7, 21.19], [1.57, 1.54, 21.45]], "relaxed_positions_A": [[0.47, 1.76, 7.35], [2.67, 2.56, 7.28], [0.42, 3.94, 7.93], [2.64, 0.42, 8.16], [1.74, 2.65, 9.44], [3.97, 1.77, 9.43], [1.77, 0.41, 10.24], [3.92, 3.9, 10.32], [0.46, 1.72, 11.57], [2.6, 2.59, 11.61], [0.41, 3.97, 12.43], [2.64, 0.46, 12.47], [1.73, 2.64, 13.75], [3.97, 1.78, 13.79], [1.77, 0.42, 14.6], [3.93, 3.92, 14.65], [0.44, 1.73, 15.96], [2.6, 2.6, 15.98], [0.4, 3.95, 16.79], [2.66, 0.45, 16.81], [1.72, 2.68, 18.13], [3.94, 1.8, 18.22], [1.71, 0.52, 18.82], [3.9, 3.93, 19.22], [3.77, 3.69, 32.84], [1.59, 3.69, 33.09], [3.77, 1.5, 30.61], [3.77, 3.69, 30.65], [3.78, 3.69, 28.31], [1.59, 3.69, 28.31], [3.78, 1.51, 25.99], [3.78, 3.69, 25.99], [3.78, 3.69, 23.67], [3.78, 1.5, 23.53], [3.77, 1.51, 21.06], [3.79, 3.69, 21.34], [1.59, 1.51, 32.84], [3.78, 1.51, 33.09], [1.59, 3.69, 30.61], [1.59, 1.5, 30.65], [1.59, 1.51, 28.31], [3.78, 1.51, 28.31], [1.59, 3.69, 25.99], [1.59, 1.51, 25.99], [1.59, 1.5, 23.66], [1.59, 3.7, 23.56], [1.6, 3.67, 21.2], [1.59, 1.51, 21.45]], "largest_force_eV_per_A": 0.06}, "run_times": ["structure search with the learned potential PET-MAD and D3 (48 atoms): 87 s on 16 vCPUs (AMD EPYC).", "r²SCAN+rVV10 relaxation of a slab in our DFT code, 2 runs (24 to 48 atoms): 32 to 78 s each on 16 vCPUs (AMD EPYC).", "r²SCAN+rVV10 single point of a slab in our DFT code, 3 runs (24 to 48 atoms): 12 to 59 s each on 16 vCPUs (AMD EPYC, Intel Xeon).", "r²SCAN+rVV10 relaxation of a slab in our DFT code (24 atoms): 43 s on 16 vCPUs (AMD EPYC)."]}